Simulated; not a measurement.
{"series": "Dopants on 3.12% of the As sites of GaAs (6.9×10²⁰ cm⁻³)", "what_changes": "the dopant", "about": "These values are gathered from the members' own records, and the series may have further members that aren't given here. A pair of members is compared in the methods that have both. The methods disagree on it if two put it in opposite orders, each by more than any stated margin, and it's otherwise too close to tell if one is within that margin. Signs are counted likewise. A percentage is null where the mean size is within the margin. Agreement between methods doesn't show that they're right.", "quantities": [{"quantity": "free electrons for each dopant, with holes negative", "methods_and_checks": ["Plane-wave PAW calculations in VASP 6.6.1 (our patched build) of ordered supercells with the undoped lattice, on r²SCAN's structures (with rVV10 in a layered host), with no spin–orbit coupling. Our own script unfolds their bands onto the host's."], "agreement": {"margin": 0.15, "all methods": {"on_each_pair's_order": {"agree": 54, "disagree": 0, "too_close_to_tell": 24}}, "r²SCAN against HSE06": {"on_each_pair's_order": {"agree": 54, "disagree": 0, "too_close_to_tell": 24}, "mean_difference": 0.0, "mean_absolute_difference_as_percent_of_the_mean_size": 0.0}, "TASK against HSE06": {"on_each_pair's_order": {"agree": 54, "disagree": 0, "too_close_to_tell": 24}, "mean_difference": 0.0, "mean_absolute_difference_as_percent_of_the_mean_size": 0.0}, "LAK against HSE06": {"on_each_pair's_order": {"agree": 54, "disagree": 0, "too_close_to_tell": 24}, "mean_difference": 0.0, "mean_absolute_difference_as_percent_of_the_mean_size": 0.0}}}, {"quantity": "the change in the gap between the host's band edges, at the undoped lattice, in eV", "methods_and_checks": ["Plane-wave PAW calculations in VASP 6.6.1 (our patched build) of ordered supercells with the undoped lattice, on r²SCAN's structures (with rVV10 in a layered host), with no spin–orbit coupling. Our own script unfolds their bands onto the host's. None of these functionals has the carriers' dynamical screening, which narrows a real doped crystal's gap, and only the hybrid has part of their exchange. The gap's narrowing by carriers missed our check: for Si in β-Ga₂O₃ and Zn in GaAs, HSE06 gave only about 12% of that inferred from measurements, and the meta-GGAs about 5%. For 11 isovalent dopants in tetrahedral hosts and In₂O₃, HSE06's change of gap, with the lattice free, always had the measured sign, and a median error of 0.02 eV, or 18% (15 to 34% in the meta-GGAs). It missed our check on the differences between one host's dopants. The array's shape matters. For 147 dopants in two shapes of cell, scaled to one concentration, r²SCAN's change of gap differed by a median of 0.012 eV (28% of it), and for one in ten by over 0.04 eV, or more than its own size. The edges are the host's own, at Γ and at Γ, and each is the mean of any states that the dopant splits, at one k-point of the cell. Its own states, a split-off one or another valley may lie further into the gap."], "agreement": {"margin": 0.01, "all methods": {"on_each_pair's_order": {"agree": 72, "disagree": 0, "too_close_to_tell": 6}}, "r²SCAN against HSE06": {"on_each_pair's_order": {"agree": 74, "disagree": 0, "too_close_to_tell": 4}, "mean_difference": 0.016, "mean_absolute_difference_as_percent_of_the_mean_size": 13.1}, "TASK against HSE06": {"on_each_pair's_order": {"agree": 73, "disagree": 0, "too_close_to_tell": 5}, "mean_difference": -0.0178, "mean_absolute_difference_as_percent_of_the_mean_size": 17.8}, "LAK against HSE06": {"on_each_pair's_order": {"agree": 61, "disagree": 0, "too_close_to_tell": 5}, "mean_difference": -0.015, "mean_absolute_difference_as_percent_of_the_mean_size": 19.5}}}, {"quantity": "the change in the gap once the lattice is free, in eV", "methods_and_checks": ["Plane-wave PAW calculations in VASP 6.6.1 (our patched build) of ordered supercells with the undoped lattice, on r²SCAN's structures (with rVV10 in a layered host), with no spin–orbit coupling. Our own script unfolds their bands onto the host's. None of these functionals has the carriers' dynamical screening, which narrows a real doped crystal's gap, and only the hybrid has part of their exchange. The gap's narrowing by carriers missed our check: for Si in β-Ga₂O₃ and Zn in GaAs, HSE06 gave only about 12% of that inferred from measurements, and the meta-GGAs about 5%. For 11 isovalent dopants in tetrahedral hosts and In₂O₃, HSE06's change of gap, with the lattice free, always had the measured sign, and a median error of 0.02 eV, or 18% (15 to 34% in the meta-GGAs). It missed our check on the differences between one host's dopants. The array's shape matters. For 147 dopants in two shapes of cell, scaled to one concentration, r²SCAN's change of gap differed by a median of 0.012 eV (28% of it), and for one in ten by over 0.04 eV, or more than its own size. The edges are the host's own, at Γ and at Γ, and each is the mean of any states that the dopant splits, at one k-point of the cell. Its own states, a split-off one or another valley may lie further into the gap. To that is added the undoped host's change of gap, in r²SCAN, under the strain that would free the doped cell."], "agreement": {"margin": 0.01, "all methods": {"on_each_pair's_order": {"agree": 73, "disagree": 0, "too_close_to_tell": 5}}, "r²SCAN against HSE06": {"on_each_pair's_order": {"agree": 75, "disagree": 0, "too_close_to_tell": 3}, "mean_difference": 0.016, "mean_absolute_difference_as_percent_of_the_mean_size": 11.9}, "TASK against HSE06": {"on_each_pair's_order": {"agree": 73, "disagree": 0, "too_close_to_tell": 5}, "mean_difference": -0.0178, "mean_absolute_difference_as_percent_of_the_mean_size": 16.2}, "LAK against HSE06": {"on_each_pair's_order": {"agree": 63, "disagree": 0, "too_close_to_tell": 3}, "mean_difference": -0.0151, "mean_absolute_difference_as_percent_of_the_mean_size": 14.8}}}, {"quantity": "the Fermi level's depth into the valence band, in eV", "methods_and_checks": ["Plane-wave PAW calculations in VASP 6.6.1 (our patched build) of ordered supercells with the undoped lattice, on r²SCAN's structures (with rVV10 in a layered host), with no spin–orbit coupling. Our own script unfolds their bands onto the host's. The rise of the absorption edge, or of the Fermi level over the valence edge, missed our check: for 10 donors in oxides and GaN, HSE06's was always above the measured one, by a median of 0.24 eV, or 82%, and the meta-GGAs' by 0.23 to 0.29 eV. It had the right order in 39 of the 41 pairs of one lab's samples that differ by over 0.05 eV. Between two shapes of cell, for 120 donors and acceptors in r²SCAN, the dopant's effect on the Fermi level differed by a median of 0.006 eV (2% of its depth), and for one in ten by over 0.04 eV (9%). Its effect on the mass differed by under 4% of the mass for nine in ten."], "agreement": {"margin": 0.03, "all methods": {"on_each_pair's_order": {"agree": 0, "disagree": 0, "too_close_to_tell": 6}}, "r²SCAN against HSE06": {"on_each_pair's_order": {"agree": 0, "disagree": 0, "too_close_to_tell": 6}, "mean_difference": -0.006, "mean_absolute_difference_as_percent_of_the_mean_size": 2.8}, "TASK against HSE06": {"on_each_pair's_order": {"agree": 0, "disagree": 0, "too_close_to_tell": 6}, "mean_difference": 0.003, "mean_absolute_difference_as_percent_of_the_mean_size": 1.6}, "LAK against HSE06": {"on_each_pair's_order": {"agree": 0, "disagree": 0, "too_close_to_tell": 6}, "mean_difference": -0.0115, "mean_absolute_difference_as_percent_of_the_mean_size": 5.4}}}, {"quantity": "the holes' optical mass, in free electron masses", "methods_and_checks": ["Plane-wave PAW calculations in VASP 6.6.1 (our patched build) of ordered supercells with the undoped lattice, on r²SCAN's structures (with rVV10 in a layered host), with no spin–orbit coupling. Our own script unfolds their bands onto the host's. The masses missed our check against measured plasma energies: for 10 pairs of host and dopant, HSE06's median error was 32%, and the meta-GGAs' 19 to 34%. In HSE06, Mo in In₂O₃ got no mass, and counts as a miss. P in Ge was within 1%, Sn in In₂O₃ about 10% too light, C in GaAs 45% too heavy, and Nb in SrTiO₃ 65% too light. Two labs' masses for Al in ZnO themselves differ by a factor of 1.8. Between two shapes of cell, for 120 donors and acceptors in r²SCAN, the dopant's effect on the Fermi level differed by a median of 0.006 eV (2% of its depth), and for one in ten by over 0.04 eV (9%). Its effect on the mass differed by under 4% of the mass for nine in ten."], "agreement": {"margin": 0.03, "all methods": {"on_each_pair's_order": {"agree": 0, "disagree": 0, "too_close_to_tell": 6}}, "r²SCAN against HSE06": {"on_each_pair's_order": {"agree": 0, "disagree": 0, "too_close_to_tell": 6}, "mean_difference": 0.0085, "mean_absolute_difference_as_percent_of_the_mean_size": 2.2}, "TASK against HSE06": {"on_each_pair's_order": {"agree": 0, "disagree": 0, "too_close_to_tell": 6}, "mean_difference": 0.0, "mean_absolute_difference_as_percent_of_the_mean_size": 0.3}, "LAK against HSE06": {"on_each_pair's_order": {"agree": 0, "disagree": 0, "too_close_to_tell": 6}, "mean_difference": 0.0265, "mean_absolute_difference_as_percent_of_the_mean_size": 6.7}}}, {"quantity": "the holes' optical mass over that of the undoped host's rigid bands with as many, less one, in %", "methods_and_checks": ["Plane-wave PAW calculations in VASP 6.6.1 (our patched build) of ordered supercells with the undoped lattice, on r²SCAN's structures (with rVV10 in a layered host), with no spin–orbit coupling. Our own script unfolds their bands onto the host's. Between two shapes of cell, for 120 donors and acceptors in r²SCAN, the dopant's effect on the Fermi level differed by a median of 0.006 eV (2% of its depth), and for one in ten by over 0.04 eV (9%). Its effect on the mass differed by under 4% of the mass for nine in ten."], "agreement": {"margin": 8.0, "all methods": {"on_each_pair's_order": {"agree": 0, "disagree": 0, "too_close_to_tell": 6}}, "r²SCAN against HSE06": {"on_each_pair's_order": {"agree": 0, "disagree": 0, "too_close_to_tell": 6}, "mean_difference": 1.0, "mean_absolute_difference_as_percent_of_the_mean_size": null}, "TASK against HSE06": {"on_each_pair's_order": {"agree": 0, "disagree": 0, "too_close_to_tell": 6}, "mean_difference": 0.5, "mean_absolute_difference_as_percent_of_the_mean_size": null}, "LAK against HSE06": {"on_each_pair's_order": {"agree": 0, "disagree": 0, "too_close_to_tell": 6}, "mean_difference": 1.0, "mean_absolute_difference_as_percent_of_the_mean_size": null}}}, {"quantity": "the rise of the vertical absorption edge with holes, at the undoped lattice, in eV", "methods_and_checks": ["Plane-wave PAW calculations in VASP 6.6.1 (our patched build) of ordered supercells with the undoped lattice, on r²SCAN's structures (with rVV10 in a layered host), with no spin–orbit coupling. Our own script unfolds their bands onto the host's. None of these functionals has the carriers' dynamical screening, which narrows a real doped crystal's gap, and only the hybrid has part of their exchange. The rise of the absorption edge, or of the Fermi level over the valence edge, missed our check: for 10 donors in oxides and GaN, HSE06's was always above the measured one, by a median of 0.24 eV, or 82%, and the meta-GGAs' by 0.23 to 0.29 eV. It had the right order in 39 of the 41 pairs of one lab's samples that differ by over 0.05 eV."], "agreement": {"margin": 0.03, "all methods": {"on_each_pair's_order": {"agree": 5, "disagree": 0, "too_close_to_tell": 1}}, "r²SCAN against HSE06": {"on_each_pair's_order": {"agree": 5, "disagree": 0, "too_close_to_tell": 1}, "mean_difference": 0.021, "mean_absolute_difference_as_percent_of_the_mean_size": 7.5}, "TASK against HSE06": {"on_each_pair's_order": {"agree": 5, "disagree": 0, "too_close_to_tell": 1}, "mean_difference": -0.0147, "mean_absolute_difference_as_percent_of_the_mean_size": 5.7}, "LAK against HSE06": {"on_each_pair's_order": {"agree": 5, "disagree": 0, "too_close_to_tell": 1}, "mean_difference": -0.0295, "mean_absolute_difference_as_percent_of_the_mean_size": 10.6}}}, {"quantity": "the lattice's mean linear strain over the dopants' density, in Å³", "methods_and_checks": [{"for": ["C", "N", "O", "F", "Si", "P", "Cl", "Ge", "Sn", "Sb", "Bi"], "about": "r²SCAN in VASP 6.6.1 (our patched build): the stress of an ordered supercell, relaxed at the undoped lattice, over the host's stiffness. Against measured lattices, for 17 dopants in Si, Ge, diamond, GaAs, GaSb and two oxides, the median error in the strain over the dopants' density was 0.25 Å³, or 9%, with every sign right, which passed our check. In those oxides, Nb's in SrTiO₃ was 1% too large, and Sn's in In₂O₃ 37% too small. It has no layered host."}, {"for": ["S", "Se", "Te"], "about": "r²SCAN in VASP 6.6.1 (our patched build): the stress of an ordered supercell, relaxed at the undoped lattice, over the host's stiffness. Against measured lattices, for 17 dopants in Si, Ge, diamond, GaAs, GaSb and two oxides, the median error in the strain over the dopants' density was 0.25 Å³, or 9%, with every sign right, which passed our check. In those oxides, Nb's in SrTiO₃ was 1% too large, and Sn's in In₂O₃ 37% too small. It has no layered host. "}]}, {"quantity": "the scattering potential for holes, in eV Å³", "methods_and_checks": ["Plane-wave PAW calculations in VASP 6.6.1 (our patched build) of ordered supercells with the undoped lattice, on r²SCAN's structures (with rVV10 in a layered host), with no spin–orbit coupling. Our own script unfolds their bands onto the host's. The array folds host states near the valence edge onto each other, and the dopant's self-consistent potential mixes them. The scattering potential is the root-mean-square matrix element between those that first become nearly level, about 0.27 eV from the edge and 0.55 Å⁻¹ apart, times the cell's volume. Where a second band is nearly level at the same wavevector, the mean includes the element with it too, which may be zero by symmetry. In the Born approximation the rate of scattering between them goes as its square. It isn't a mobility, and says nothing of scattering between other states. It's left out where the dopant mixes them strongly with further levels. It hasn't been checked against measurements."], "agreement": {"margin": 10.0, "all methods": {"on_each_pair's_order": {"agree": 6, "disagree": 0}}, "r²SCAN against HSE06": {"on_each_pair's_order": {"agree": 6, "disagree": 0}, "mean_difference": -5.5, "mean_absolute_difference_as_percent_of_the_mean_size": 6.2}, "TASK against HSE06": {"on_each_pair's_order": {"agree": 6, "disagree": 0}, "mean_difference": 3.5, "mean_absolute_difference_as_percent_of_the_mean_size": 5.1}, "LAK against HSE06": {"on_each_pair's_order": {"agree": 6, "disagree": 0}, "mean_difference": -0.5, "mean_absolute_difference_as_percent_of_the_mean_size": 1.7}}}, {"quantity": "the gap between the cell's own filled and empty bands, at the undoped lattice, in eV", "methods_and_checks": ["Plane-wave PAW calculations in VASP 6.6.1 (our patched build) of ordered supercells with the undoped lattice, on r²SCAN's structures (with rVV10 in a layered host), with no spin–orbit coupling. Our own script unfolds their bands onto the host's. It's over the k-points that were run, and counts the dopant's own bands. It's negative where they overlap, and isn't given where the carriers are clearly free or a band is partly filled. "], "agreement": {"margin": 0.01, "all methods": {"on_each_pair's_order": {"agree": 9, "disagree": 6}}, "r²SCAN against HSE06": {"on_each_pair's_order": {"agree": 14, "disagree": 0, "too_close_to_tell": 1}, "mean_difference": -0.361, "mean_absolute_difference_as_percent_of_the_mean_size": 29.8}, "TASK against HSE06": {"on_each_pair's_order": {"agree": 9, "disagree": 4, "too_close_to_tell": 2}, "mean_difference": 0.18, "mean_absolute_difference_as_percent_of_the_mean_size": 14.9}, "LAK against HSE06": {"on_each_pair's_order": {"agree": 9, "disagree": 5, "too_close_to_tell": 1}, "mean_difference": 0.0468, "mean_absolute_difference_as_percent_of_the_mean_size": 6.2}}}, {"quantity": "the scattering potential for electrons, in eV Å³", "methods_and_checks": ["Plane-wave PAW calculations in VASP 6.6.1 (our patched build) of ordered supercells with the undoped lattice, on r²SCAN's structures (with rVV10 in a layered host), with no spin–orbit coupling. Our own script unfolds their bands onto the host's. The array folds host states near the conduction edge onto each other, and the dopant's self-consistent potential mixes them. The scattering potential is the root-mean-square matrix element between those that first become nearly level, about 0.42 eV from the edge and 0.96 Å⁻¹ apart, times the cell's volume. Where a second band is nearly level at the same wavevector, the mean includes the element with it too, which may be zero by symmetry. In the Born approximation the rate of scattering between them goes as its square. It isn't a mobility, and says nothing of scattering between other states. It's left out where the dopant mixes them strongly with further levels. It hasn't been checked against measurements."], "agreement": {"margin": 10.0, "all methods": {"on_each_pair's_order": {"agree": 18, "disagree": 0, "too_close_to_tell": 3}}, "TASK against r²SCAN": {"on_each_pair's_order": {"agree": 18, "disagree": 0, "too_close_to_tell": 3}, "mean_difference": 7.57, "mean_absolute_difference_as_percent_of_the_mean_size": 9.8}, "HSE06 against r²SCAN": {"on_each_pair's_order": {"agree": 10, "disagree": 0}, "mean_difference": 7.0, "mean_absolute_difference_as_percent_of_the_mean_size": 7.2}, "LAK against r²SCAN": {"on_each_pair's_order": {"agree": 10, "disagree": 0}, "mean_difference": 1.6, "mean_absolute_difference_as_percent_of_the_mean_size": 8.7}}}, {"quantity": "the Fermi level's depth into the conduction band, in eV", "methods_and_checks": ["Plane-wave PAW calculations in VASP 6.6.1 (our patched build) of ordered supercells with the undoped lattice, on r²SCAN's structures (with rVV10 in a layered host), with no spin–orbit coupling. Our own script unfolds their bands onto the host's. The rise of the absorption edge, or of the Fermi level over the valence edge, missed our check: for 10 donors in oxides and GaN, HSE06's was always above the measured one, by a median of 0.24 eV, or 82%, and the meta-GGAs' by 0.23 to 0.29 eV. It had the right order in 39 of the 41 pairs of one lab's samples that differ by over 0.05 eV. Between two shapes of cell, for 120 donors and acceptors in r²SCAN, the dopant's effect on the Fermi level differed by a median of 0.006 eV (2% of its depth), and for one in ten by over 0.04 eV (9%). Its effect on the mass differed by under 4% of the mass for nine in ten."], "agreement": {"margin": 0.03, "all methods": {"on_each_pair's_order": {"agree": 2, "disagree": 0, "too_close_to_tell": 1}}, "r²SCAN against HSE06": {"on_each_pair's_order": {"agree": 2, "disagree": 0, "too_close_to_tell": 1}, "mean_difference": 0.00733, "mean_absolute_difference_as_percent_of_the_mean_size": 1.0}, "TASK against HSE06": {"on_each_pair's_order": {"agree": 2, "disagree": 0, "too_close_to_tell": 1}, "mean_difference": -0.0793, "mean_absolute_difference_as_percent_of_the_mean_size": 10.7}, "LAK against HSE06": {"on_each_pair's_order": {"agree": 2, "disagree": 0, "too_close_to_tell": 1}, "mean_difference": -0.132, "mean_absolute_difference_as_percent_of_the_mean_size": 17.7}}}, {"quantity": "the electrons' optical mass, in free electron masses", "methods_and_checks": ["Plane-wave PAW calculations in VASP 6.6.1 (our patched build) of ordered supercells with the undoped lattice, on r²SCAN's structures (with rVV10 in a layered host), with no spin–orbit coupling. Our own script unfolds their bands onto the host's. The masses missed our check against measured plasma energies: for 10 pairs of host and dopant, HSE06's median error was 32%, and the meta-GGAs' 19 to 34%. In HSE06, Mo in In₂O₃ got no mass, and counts as a miss. P in Ge was within 1%, Sn in In₂O₃ about 10% too light, C in GaAs 45% too heavy, and Nb in SrTiO₃ 65% too light. Two labs' masses for Al in ZnO themselves differ by a factor of 1.8. Between two shapes of cell, for 120 donors and acceptors in r²SCAN, the dopant's effect on the Fermi level differed by a median of 0.006 eV (2% of its depth), and for one in ten by over 0.04 eV (9%). Its effect on the mass differed by under 4% of the mass for nine in ten."], "agreement": {"margin": 0.02, "all methods": {"on_each_pair's_order": {"agree": 0, "disagree": 0, "too_close_to_tell": 3}}, "r²SCAN against HSE06": {"on_each_pair's_order": {"agree": 0, "disagree": 0, "too_close_to_tell": 3}, "mean_difference": 0.00333, "mean_absolute_difference_as_percent_of_the_mean_size": 1.7}, "TASK against HSE06": {"on_each_pair's_order": {"agree": 0, "disagree": 0, "too_close_to_tell": 3}, "mean_difference": 0.0147, "mean_absolute_difference_as_percent_of_the_mean_size": 7.3}, "LAK against HSE06": {"on_each_pair's_order": {"agree": 0, "disagree": 0, "too_close_to_tell": 3}, "mean_difference": 0.0183, "mean_absolute_difference_as_percent_of_the_mean_size": 9.2}}}, {"quantity": "the electrons' optical mass over that of the undoped host's rigid bands with as many, less one, in %", "methods_and_checks": ["Plane-wave PAW calculations in VASP 6.6.1 (our patched build) of ordered supercells with the undoped lattice, on r²SCAN's structures (with rVV10 in a layered host), with no spin–orbit coupling. Our own script unfolds their bands onto the host's. Between two shapes of cell, for 120 donors and acceptors in r²SCAN, the dopant's effect on the Fermi level differed by a median of 0.006 eV (2% of its depth), and for one in ten by over 0.04 eV (9%). Its effect on the mass differed by under 4% of the mass for nine in ten."], "agreement": {"margin": 8.0, "all methods": {"on_each_pair's_order": {"agree": 0, "disagree": 0, "too_close_to_tell": 3}}, "r²SCAN against HSE06": {"on_each_pair's_order": {"agree": 0, "disagree": 0, "too_close_to_tell": 3}, "mean_difference": 0.333, "mean_absolute_difference_as_percent_of_the_mean_size": null}, "TASK against HSE06": {"on_each_pair's_order": {"agree": 0, "disagree": 0, "too_close_to_tell": 3}, "mean_difference": 0.333, "mean_absolute_difference_as_percent_of_the_mean_size": null}, "LAK against HSE06": {"on_each_pair's_order": {"agree": 0, "disagree": 0, "too_close_to_tell": 3}, "mean_difference": 0.667, "mean_absolute_difference_as_percent_of_the_mean_size": null}}}, {"quantity": "the rise of the vertical absorption edge with electrons, at the undoped lattice, in eV", "methods_and_checks": ["Plane-wave PAW calculations in VASP 6.6.1 (our patched build) of ordered supercells with the undoped lattice, on r²SCAN's structures (with rVV10 in a layered host), with no spin–orbit coupling. Our own script unfolds their bands onto the host's. None of these functionals has the carriers' dynamical screening, which narrows a real doped crystal's gap, and only the hybrid has part of their exchange. The rise of the absorption edge, or of the Fermi level over the valence edge, missed our check: for 10 donors in oxides and GaN, HSE06's was always above the measured one, by a median of 0.24 eV, or 82%, and the meta-GGAs' by 0.23 to 0.29 eV. It had the right order in 39 of the 41 pairs of one lab's samples that differ by over 0.05 eV."], "agreement": {"margin": 0.03, "all methods": {"on_each_pair's_order": {"agree": 2, "disagree": 0, "too_close_to_tell": 1}}, "r²SCAN against HSE06": {"on_each_pair's_order": {"agree": 2, "disagree": 0, "too_close_to_tell": 1}, "mean_difference": 0.0267, "mean_absolute_difference_as_percent_of_the_mean_size": 3.6}, "TASK against HSE06": {"on_each_pair's_order": {"agree": 2, "disagree": 0, "too_close_to_tell": 1}, "mean_difference": -0.0717, "mean_absolute_difference_as_percent_of_the_mean_size": 9.8}, "LAK against HSE06": {"on_each_pair's_order": {"agree": 2, "disagree": 0, "too_close_to_tell": 1}, "mean_difference": -0.143, "mean_absolute_difference_as_percent_of_the_mean_size": 19.5}}}]}